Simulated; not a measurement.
{"formula": "BaAgSn3", "space_group": "I4mm", "property": "surface energy and work function", "of": {"face": "(1 0 1)", "terminations": ["Sn, with Ag at 0.51 Å beneath it as cut", "Ba, with Sn at 1.16 Å and Sn at 1.83 Å beneath it as cut"]}, "method": {"name": "r²SCAN on a slab", "program": "dft", "known_error": "In our r²SCAN tests, work functions were 0.2 eV too low on average and up to 0.7 (37 faces of 16 crystals), and five elements' mean surface energies within 21% of measurement; compounds' are untested."}, "notes": ["The surface stress is rough: in our test on one face of a metal, it went from 0.8 to 1.9 N/m with the mesh and the thickness.", "The cut breaks 19.1 Ba–Sn (3.76 to 3.80 Å), 9.5 Ba–Ag (3.91 to 4.09 Å), 9.5 Sn–Sn (3.03 to 3.58 Å) and 3.2 Ag–Sn (2.83 Å) bonds per nm², for the two new faces together.", "The slab's two sides differ, so its energy and stress are their means, and any pair of numbers is in the order of the terminations.", "The slab is bare and stoichiometric. A learned potential (PET-OMat) chose its cut and starting positions, from which r²SCAN relaxed it, with its middle held. A reconstruction may have been missed, and no other thickness was tried.", "The values leave out spin–orbit coupling."], "structure": {"cell": {"a": 5.059, "c": 11.349}, "sites": [["Ba", "2a", 0, 0, 0], ["Ag", "2a", 0, 0, 0.3607], ["Sn", "2a", 0, 0, 0.6031], ["Sn", "4b", 0, 0.5, 0.2497]], "relaxed_in": "r²SCAN", "starting_structure": "a calculated one from the Open Quantum Materials Database", "slab": {"atoms": 15, "thickness_A": 13.9, "surface_cell": {"a": 5.06, "b": 6.71, "gamma": 112.2}}}, "values": {"mean_surface_energy_J_per_m2": 0.64, "work_function_eV": [4.33, 2.24], "mean_tensile_surface_stress_averaged_over_directions_N_per_m": 0.3, "outer_atoms_move_out_from_slab_middle_A": [{"Sn": -0.21}, {"Ba": -0.42}]}, "ground_state": {"method": "r²SCAN", "program": "dft", "energy_above_hull_meV_per_atom": 0, "magnetic_order": "none"}, "notes_on_the_results": {"notes": ["Another cut of this face gives 0.61 J/m², as the mean of its two sides."]}, "run_times": {"this_property": ["The learned potential PET-OMat, first guess at the structure, which DFT may not use (5 atoms): 8 s on 4 vCPUs (Intel Xeon).", "The learned potential PET-OMat, screening and relaxations of candidate slabs, 3 runs (at most 112 atoms): from 29 s (1 face) to 3.3 min (12 faces) on 16 vCPUs, summing to 4.7 min.", "r²SCAN relaxation in a fixed cell, 5 runs (cell with vacuum): from 35 s (15 atoms, 64 k-points, 4 steps) to 2.5 min (30 atoms, 24 k-points, 5 steps) on 16 vCPUs, summing to 7.1 min.", "r²SCAN single point, 7 runs: from 33 s (15 atoms, 121 k-points, cell with vacuum) to 2.1 min (10 atoms, 810 k-points) on 16 vCPUs, summing to 9.1 min.", "r²SCAN single point, 3 runs (5 atoms): from 56 s (1,452 k-points) to 1.9 min (1,584 k-points) on 4 vCPUs (AMD EPYC), summing to 4.0 min.", "Together these used 5.8 vCPU-hours.", "These runs were for 5 cuts of its faces together."]}}